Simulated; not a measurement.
{"material": "amorphous Ge₁₄Se₆₅S₂₁", "family": "selector and phase-change alloys", "design": {"base": "Se", "second": "S", "second_percent": 21, "third": "Ge", "third_percent": 14, "fourth": null, "fourth_percent": 0}, "nominal_atomic_percent": {"Ge": 14.0, "S": 21.0, "Se": 65.0}, "method": "One cell of this glass, which learned potentials quenched from the melt and DFT then relaxed. One cell's values scatter about the glass's. The melts were cooled under a load, which was chosen to bring six trial glasses near their measured densities. So fast a quench leaves more disorder than a real glass has, and the composition may really crystallise or unmix. VASP then calculated the cells in r²SCAN+rVV10 at one k-point, without spin. A cell counts as relaxed if no force is over 0.15 eV/Å. A learned potential proposes how the ions follow a strain or a field, and directions in which it slides are pinned. That can leave one cell's modulus a fifth too high. The moduli are Voigt's averages, an upper bound. Neighbours are counted within 0.4 Å of the sum of their covalent radii but not across four-membered rings, and their means are over the atoms. The mean bond length averages each kind of bond's median. The formation energy is from the elements' crystals and molecules, whose runs had their own cutoff and k-meshes, with no correction. The electrons' responses are plain r²SCAN's. The spectrum is of independent electrons on a finer mesh, with the empty bands raised by HSE06's shift. Tauc's line is fitted where α is 100,000 to 400,000 per cm. The index is at 1550 nm, from that spectrum alone. The index leaves out the defects' absorption, below the Tauc gap or under 0.25 eV in r²SCAN. A nearly gapless cell's index can be a fifth from the others'.", "check_against_measurements": {"summary": "Against measurements on chalcogenide films and glasses, this method's mean error, and its root-mean-square error in a change, were: density 3% low and 4% (32 cases, and 1 with no value); Young's modulus 14% low and 20% (32 cases); index 7% high and 11% (18 cases); dielectric constant κ 4% high and 24% (8 cases, and 2 with no value); Tauc gap 22% low and 29% (27 cases). Over amorphous materials of all sorts, they were 1% high and 2% for 50 bond lengths, and 1% high and 13% for 53 coordination numbers. Between like materials the Tauc gap did no better than predicting no change. There were too few cases to judge dielectric constant κ. No formation energy or thermal conductivity was compared.", "properties": {"density": {"bar": "met", "least_change_taken_as_resolved": "10%"}, "Young's modulus": {"bar": "missed, with an error in a change of 20%, against a bar of 13% and 44% for predicting no change", "least_change_taken_as_resolved": "22%"}, "refractive index": {"bar": "missed, with an error in a change of 11%, against a bar of 3.5% and 22% for predicting no change", "least_change_taken_as_resolved": "13%"}, "mean bond length": {"bar": "missed, with an error in a change of 2.7% among films, against a bar of 2% and 22% for predicting no change", "least_change_taken_as_resolved": "4%"}, "mean coordination number": {"bar": "missed, with an error in a change of 13% (15% among films), against a bar of 10% and 69% for predicting no change", "least_change_taken_as_resolved": "17%"}}, "failed": {"Tauc gap, between like materials": "an error in a change of 29%, against a bar of 9% and 24% for predicting no change"}}, "atoms_in_the_cell": {"Ge": 14, "S": 21, "Se": 65}, "density_g_per_cm3": 3.791, "youngs_modulus_gpa": 11.214, "mean_coordination": 2.28, "mean_bond_length_angstrom": 2.317, "formation_energy_ev_per_atom": -0.045, "static_dielectric_constant": 6.899, "refractive_index": 2.398, "tauc_gap_ev": 1.736, "bulk_modulus_gpa": 10.689, "shear_modulus_gpa": 4.231, "electronic_dielectric_constant": 5.759, "hse06_gap_between_levels_at_gamma_ev": 2.111, "failures": [], "structure_from_the_learned_potential": {"cubic_cell_side_angstrom": 14.384, "positions_angstrom": {"Ge": [[10.246, 2.065, 0.943], [4.33, 9.607, 3.8], [12.47, 1.714, 6.187], [12.863, 1.233, 9.786], [6.79, 8.896, 1.678], [3.104, 6.561, 12.752], [1.952, 11.71, 11.771], [14.374, 0.236, 12.123], [11.518, 5.258, 1.703], [6.75, 7.01, 12.719], [9.602, 13.646, 14.378], [14.258, 6.344, 10.969], [12.405, 7.192, 13.67], [0.514, 12.533, 0.489]], "S": [[3.104, 0.536, 1.297], [4.872, 7.186, 11.549], [5.064, 10.298, 1.825], [0.34, 5.33, 5.849], [10.41, 0.074, 1.935], [12.874, 13.605, 10.783], [2.22, 8.967, 3.478], [13.486, 2.008, 4.212], [10.038, 4.722, 3.273], [14.058, 2.304, 11.36], [14.068, 11.357, 2.22], [10.644, 9.917, 8.674], [10.483, 6.576, 0.248], [1.717, 10.731, 9.723], [4.22, 11.157, 5.418], [6.823, 3.833, 12.898], [6.644, 5.371, 14.24], [5.954, 2.403, 8.99], [0.274, 11.138, 13.128], [1.971, 4.089, 0.503], [12.505, 7.5, 10.154]], "Se": [[5.071, 13.336, 8.054], [13.587, 6.191, 2.409], [13.367, 5.212, 12.813], [11.077, 12.225, 13.192], [4.166, 8.782, 8.52], [2.963, 7.337, 0.596], [14.122, 6.346, 7.656], [13.617, 8.141, 1.099], [7.455, 12.693, 0.367], [8.138, 11.668, 6.021], [7.004, 13.622, 6.494], [1.597, 7.881, 11.465], [8.643, 11.096, 11.276], [8.375, 6.369, 11.082], [13.904, 0.25, 0.051], [5.522, 4.214, 5.408], [11.194, 4.027, 8.724], [8.804, 4.227, 12.024], [2.217, 14.06, 11.586], [4.786, 3.865, 10.121], [6.621, 0.233, 1.442], [0.317, 0.195, 3.967], [2.072, 8.398, 5.612], [8.669, 9.746, 2.909], [3.93, 10.86, 12.729], [9.237, 0.937, 4.968], [10.961, 8.241, 4.871], [7.801, 4.181, 5.748], [8.084, 2.077, 6.735], [6.227, 6.807, 2.679], [2.719, 2.854, 4.233], [2.862, 4.143, 12.86], [13.236, 11.798, 7.878], [12.303, 3.189, 0.859], [5.462, 6.838, 7.992], [2.251, 0.764, 5.216], [9.627, 1.294, 13.164], [3.827, 5.239, 8.459], [7.503, 8.989, 13.796], [5.394, 10.199, 7.037], [0.457, 4.766, 9.333], [4.843, 0.867, 0.019], [8.885, 8.69, 7.922], [13.28, 11.113, 5.637], [2.434, 6.099, 5.545], [11.318, 3.799, 6.363], [1.117, 12.302, 8.326], [11.06, 10.391, 0.287], [6.63, 10.301, 10.313], [4.45, 1.162, 7.828], [9.71, 11.774, 9.287], [14.163, 1.393, 7.806], [10.612, 1.944, 9.553], [13.208, 8.774, 5.383], [8.663, 3.531, 1.999], [3.448, 5.269, 1.631], [2.721, 12.751, 1.419], [5.207, 11.969, 11.082], [10.972, 14.227, 6.094], [4.918, 2.87, 3.473], [11.871, 11.366, 2.258], [5.774, 7.944, 4.704], [12.155, 8.798, 11.927], [7.988, 11.839, 3.604], [10.149, 7.129, 6.77]]}}, "structure_relaxed_by_dft": {"cubic_cell_side_angstrom": 14.404, "positions_angstrom": {"Ge": [[10.115, 2.036, 0.97], [4.347, 9.628, 3.822], [12.534, 1.848, 6.156], [12.969, 1.383, 9.793], [6.772, 8.844, 1.693], [3.029, 6.681, 12.785], [1.985, 11.668, 11.768], [0.071, 0.255, 12.092], [11.377, 5.236, 1.704], [6.646, 6.998, 12.722], [9.596, 13.619, 14.385], [14.258, 6.438, 11.037], [12.312, 7.164, 13.687], [0.433, 12.544, 0.447]], "S": [[3.146, 0.316, 1.38], [4.788, 7.191, 11.498], [5.12, 10.342, 1.861], [0.466, 5.391, 5.882], [10.439, 0.029, 1.908], [12.919, 13.733, 10.751], [2.163, 9.165, 3.54], [13.526, 2.051, 4.144], [9.913, 4.67, 3.304], [14.305, 2.344, 11.335], [13.958, 11.373, 2.174], [10.707, 10.111, 8.624], [10.362, 6.542, 0.224], [1.769, 10.712, 9.699], [4.318, 11.164, 5.454], [6.672, 3.824, 12.874], [6.513, 5.348, 14.229], [5.913, 2.288, 9.175], [0.233, 11.164, 13.085], [1.842, 4.161, 0.399], [12.505, 7.557, 10.175]], "Se": [[5.191, 13.249, 8.081], [13.485, 6.115, 2.396], [13.293, 5.207, 12.799], [11.178, 12.262, 13.24], [4.378, 8.852, 8.525], [2.95, 7.396, 0.628], [14.243, 6.397, 7.683], [13.482, 8.099, 1.142], [7.543, 12.472, 0.392], [8.356, 11.791, 6.045], [7.02, 13.657, 6.398], [1.467, 8.056, 11.639], [8.737, 11.136, 11.325], [8.244, 6.325, 11.062], [13.993, 0.295, 0.008], [5.425, 3.994, 5.415], [11.462, 4.232, 8.674], [8.659, 4.184, 12.016], [2.286, 14.009, 11.58], [4.707, 3.9, 9.985], [6.604, 14.264, 1.582], [0.37, 0.238, 3.952], [2.063, 8.527, 5.651], [8.65, 9.485, 3.031], [3.954, 10.818, 12.786], [9.295, 1.068, 5.01], [11.004, 8.183, 5.0], [7.665, 4.269, 5.928], [8.084, 2.112, 6.788], [6.122, 6.74, 2.622], [2.836, 2.827, 3.944], [2.741, 4.288, 12.773], [13.385, 11.906, 7.823], [12.153, 3.174, 0.812], [5.716, 6.937, 8.039], [2.303, 0.836, 5.152], [9.326, 1.276, 13.256], [4.104, 5.241, 8.135], [7.422, 8.971, 13.811], [5.57, 10.273, 7.049], [0.652, 4.92, 9.428], [4.896, 0.582, 0.106], [8.954, 8.797, 8.028], [13.405, 11.087, 5.617], [2.516, 6.243, 5.449], [11.294, 3.89, 6.333], [1.256, 12.314, 8.289], [10.931, 10.41, 0.287], [6.751, 10.25, 10.367], [4.414, 1.009, 8.02], [9.715, 11.909, 9.318], [14.229, 1.568, 7.785], [10.769, 2.248, 9.695], [13.248, 8.73, 5.455], [8.531, 3.496, 2.029], [3.337, 5.244, 1.565], [2.597, 12.583, 1.479], [5.262, 11.896, 11.138], [11.029, 14.393, 6.162], [5.067, 2.778, 3.316], [11.757, 11.347, 2.272], [5.629, 7.805, 4.678], [12.053, 8.804, 11.963], [8.331, 11.714, 3.643], [10.248, 7.17, 6.983]]}}, "run_times": ["melt and quench on a learned NEP in LAMMPS, and an anneal on PET-MAD-S 1.6, 6 runs (100 atoms): 856 to 919 s each on 4 vCPUs (AMD EPYC).", "r²SCAN+rVV10 relaxation in VASP, 6 runs (100 atoms): 523 to 2,269 s each on 16 vCPUs (AMD EPYC, Intel Xeon).", "r²SCAN response to a field in VASP, 4 runs (100 atoms): 1,241 to 2,658 s each on 16 vCPUs (AMD EPYC, Intel Xeon).", "r²SCAN+rVV10 force constants in VASP, 4 runs (100 atoms): 645 to 977 s each on 16 vCPUs (AMD EPYC).", "r²SCAN+rVV10 elastic constants in VASP, 6 runs (100 atoms): 992 to 1,893 s each on 16 vCPUs (AMD EPYC, Intel Xeon).", "HSE06 levels in VASP, 4 runs (100 atoms): 175 to 280 s each on 16 vCPUs (AMD EPYC, Intel Xeon).", "r²SCAN optical spectrum in VASP, 4 runs (100 atoms): 533 to 637 s each on 16 vCPUs (AMD EPYC, Intel Xeon)."]}